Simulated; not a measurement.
{"formula": "RuPd7Pt4", "space_group": "P-3m1", "property": "magnetic ground state among collinear orders", "method": {"name": "r²SCAN", "program": "dft", "known_error": "On metals with no moment on V to Ni or in an f shell in our tests, it told rightly whether a magnet has a net moment or is an antiferromagnet in 4 of 7, gave moments to 7 of 18 that have no magnetic order, and made weak magnets' moments several times too large. Its competing phases and elements may have used any of our builds. Put on one zero, their energies agreed within 0.13 meV per atom in nine of ten, but about one magnetic run in fifty ended in another state."}, "notes": ["The moments are spins alone, and a site's is that within a sphere whose radius is about 0.4 of its atom's shortest bond.", "A label such as Pd1 counts that element's sites, in the structure's order.", "The values with spin–orbit coupling rest on a further run, with no atom moved and the spins started along c. All the others leave it out."], "caution": "Some of these results are doubtful; see the notes after them.", "structure": {"cell": {"a": 2.751, "c": 27.285}, "sites": [["Ru", "1a", 0, 0, 0], ["Pd", "1b", 0, 0, 0.5], ["Pd", "2c", 0, 0, 0.2487], ["Pd", "2d", "1/3", "2/3", 0.079], ["Pd", "2d", "1/3", "2/3", 0.3317], ["Pt", "2d", "1/3", "2/3", 0.584], ["Pt", "2d", "1/3", "2/3", 0.836]], "relaxed_in": "r²SCAN", "starting_structure": "a calculated one from the Alexandria database"}, "values": {"magnetic_order": "ferromagnetic", "kind_of_order_is_decided_in_this_method": false, "net_moment_μB_per_formula_unit": 2.15, "magnetisation_T": 0.14, "site_moments_μB": {"Ru": -0.11, "Pd1": 0.35, "Pd2": 0.3, "Pd4": 0.34, "Pt1": 0.28, "Pt2": 0.08}, "spin_polarisation_at_fermi_level_percent": -28, "with_spin_orbit": {"sizes_of_spin_moments_μB": {"Pd": {"from": 0.01, "to": 0.21}, "Pt": 0.1}, "net_spin_moment_μB_per_formula_unit": 1.24}, "without_it_on_the_same_k_points": {"sizes_of_spin_moments_μB": {"Pd": {"from": 0.01, "to": 0.36}, "Pt": {"from": 0.08, "to": 0.3}}, "net_spin_moment_μB_per_formula_unit": 2.28}, "list_of_orders": [{"order": "parallel spins", "energy_meV_per_magnetic_atom": 0}, {"order": "spins opposed in all of the Pd2–Pd2 pairs at 13.57 Å", "energy_meV_per_magnetic_atom": 0.8}, {"order": "no moments", "energy_meV_per_magnetic_atom": 5.4}]}, "ground_state": {"method": "r²SCAN", "program": "dft", "energy_above_hull_meV_per_atom": 35}, "notes_on_the_results": {"notes": ["By their coarse meshes of k-points, the list's energies can be several meV off.", "The polarisation is averaged over about 0.1 eV, and is negative since it favours the minority spin.", "The magnetic order is undecided, since the lowest states are too close to rank with confidence. One of them has opposed spins and no net moment, and the values are for another. DFT often gives a metal weak moments that the real one lacks, so this one's may not be real.", "This is the lowest state found from 57 collinear starts. The list's distances and energies, per magnetic atom, are from rougher runs with fewer k-points, on the structure relaxed from parallel spins. With the full k-points, and relaxed only where that promised a gain, the best other state lies 0.4 meV per magnetic atom higher. The atoms that count as magnetic here are 5/7 of the Pd and half of the Pt."]}}